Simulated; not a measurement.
{"formula": "HfPt5As", "space_group": "P4/mmm", "property": "plasma frequency and Fermi velocity", "method": {"name": "r²SCAN", "program": "The DFT code and BoltzTraP2 26.3.1", "known_error": "In our tests on 28 metals, its plasma frequencies missed the measured ones by 13% in the median and were mostly too high, most of all in the magnets Fe and FeSn, at 1.7 and 2.6 times the measured."}, "notes": ["BoltzTraP2 interpolated the bands from 175 irreducible k-points. The sums over the Fermi surface are at 300 K, without spin–orbit coupling. The plasma frequency is Drude's, unscreened. All electrons are taken to have one mean free path λ, which isn't calculated. Correlations that make electrons heavier are left out."], "structure": {"cell": {"a": 4.018, "c": 7.172}, "sites": [["Hf", "1a", 0, 0, 0], ["Pt", "1c", 0.5, 0.5, 0], ["Pt", "4i", 0, 0.5, 0.2774], ["As", "1d", 0.5, 0.5, 0.5]], "relaxed_in": "r²SCAN", "starting_structure": "a calculated one, made by putting other elements into a structure from the Materials Project or the Crystallography Open Database and relaxing it with the learned potential PET-OMat"}, "values": {"plasma_frequency_eV": 2.69, "rms_fermi_velocity_1e5_m_per_s": 3.5, "resistivity_times_mean_free_path_1e-16_ohm_m2": 25.9, "lowest_plasma_frequency_eV": 2.2, "highest_plasma_frequency_eV": 2.91, "resistivity_times_mean_free_path_along_best_axis_1e-16_ohm_m2": 23.0, "resistivity_times_mean_free_path_along_worst_axis_1e-16_ohm_m2": 34.6}, "ground_state": {"method": "r²SCAN", "program": "dft", "energy_above_hull_meV_per_atom": 30, "magnetic_order": "none"}, "notes_on_the_results": {"notes": ["The plasma frequency is 2.91 eV in the ab plane and 2.20 along c, with a root mean square of 2.69. On their own k-mesh, these sums have 0.37 states per eV and atom at the Fermi level.", "The resistivity times λ is 23.0 × 10⁻¹⁶ Ω m² in the ab plane and 34.6 along c, with a harmonic mean of 25.9."]}, "run_times": {"this_property": ["r²SCAN single point with band energies, 2 runs (7 atoms, 384 k-points): 14 s (bands at 75 k-points) and 17 s (bands at 175 k-points) on 4 vCPUs (AMD EPYC).", "r²SCAN single point with band energies (7 atoms, 384 k-points, bands at 320 k-points): 9 s on 16 vCPUs (AMD EPYC).", "BoltzTraP2, band interpolation and Boltzmann transport, 2 runs (7 atoms, 6 bands): 5 s (75 irreducible k-points) and 6 s (175 irreducible k-points) on 4 vCPUs (AMD EPYC).", "Together these used 5.2 vCPU-minutes."]}}